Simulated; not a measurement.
{"formula": "Rb2HgPdF6", "space_group": "Fm-3m", "property": "altermagnetism and spin splitting", "method": {"name": "r²SCAN", "program": "dft", "known_error": "Its classing of a given order agreed with a second analysis for all 137 antiferromagnets in our tests, so it is as sure as the calculated order and structure."}, "notes": ["The values leave out spin–orbit coupling.", "The remaining notes are on the crystal's structure and ground state.", "r²SCAN can choose the wrong magnetic order, or give one to a crystal that really has none."], "caution": "The crystal's structure or ground state is in some doubt; see the notes after the results.", "structure": {"cell": {"a": 8.848}, "sites": [["Rb", "8c", 0.25, 0.25, 0.25], ["Hg", "4a", 0, 0, 0], ["Pd", "4b", 0.5, 0.5, 0.5], ["F", "24e", 0.257, 0, 0]], "relaxed_in": "r²SCAN", "starting_structure": "a calculated one from the Materials Project"}, "values": {"is_altermagnet": false, "largest_spin_moment_within_a_sphere_μB": 1.32}, "ground_state": {"method": "r²SCAN", "program": "dft", "energy_above_hull_meV_per_atom": 18, "magnetic_order": "antiferromagnetic"}, "notes_on_the_results": {"notes": ["In the calculated order, spins are opposed in 2/3 of the Pd–Pd pairs at 6.26 Å and in none at 8.85 Å. The real crystal's pattern can be another.", "It isn't an altermagnet, since a translation takes one spin's atoms to the other's, which makes the two spins' bands the same at every k-point. None of the orders that were searched is one.", "The remaining notes are on the crystal's structure and ground state.", "In its magnetic order, a distortion strains the crystal by up to 0.4%, which is averaged out in the structure that is given.", "Without a U, the gap in r²SCAN of a compound with moments on an open d shell can be several times too narrow."]}}